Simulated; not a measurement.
{"formula": "Ba2Sn3Sb", "space_group": "Fmmm", "property": "optical response and colour of a metal", "method": {"name": "r²SCAN", "program": "dft", "known_error": "In our tests on 21 metals, its reflectance near 633 nm missed the measured one by 4 percentage points in the median, but by 19 to 28 in copper, TiN and AuAl₂, and in an earlier test by 38 in VN."}, "notes": ["The spectrum is that of independent particles, without local fields or spin–orbit coupling. The free electrons' damping isn't calculated, but taken as 0.1 eV. The transitions between bands are smeared by 0.1 eV, and their lifetimes, which would smooth peaks and dips, are left out.", "A reflectance is a flat surface's at normal incidence, and the colour is that of its mirror reflection in daylight. They and ε are means over polarisations. The film is free-standing and has that mean ε, and the sunlight is AM1.5G. The sphere is far smaller than the wavelength, and a value for a range is a mean over photon energy. The dip is the lowest clear local minimum from 390 to 750 nm, and its place is only rough.", "The lowest plasmon is taken as the first energy at which ε₁ rises through zero with an ε₂ under 2, or under 5 if that zero is sharp. The strongest peak of energy loss can lie far higher. Over 8 eV ε₁ often grazes zero, so the plasmon can be many eV wide, and another zero could have counted. Its energy hasn't been tested against measurement.", "The remaining notes are on the crystal's structure and ground state.", "r²SCAN puts grey tin, the reference for Sn, about 0.1 eV per atom too far below white tin, the metal (against the real difference in Mehl et al., arXiv:2010.07168). So a metal's formation energy can be about 0.1 eV too high for each Sn atom, as our fit to measured intermetallics also finds, with a wide scatter. That changes its energy above the hull only where elemental Sn is a competing phase."], "structure": {"cell": {"a": 9.741, "b": 10.172, "c": 17.798}, "sites": [["Ba", "8f", 0.25, 0.25, 0.25], ["Ba", "8g", 0.2434, 0, 0], ["Sn", "8i", 0, 0, 0.3355], ["Sn", "16m", 0, 0.2464, 0.4175], ["Sb", "8i", 0, 0, 0.168]], "relaxed_in": "r²SCAN", "starting_structure": "a calculated one from the Alexandria database"}, "values": {"unscreened_plasma_energy_of_free_electrons_eV": 3.57, "least_unscreened_plasma_energy_over_polarisations_eV": 3.03, "polarisation_of_plasmon_and_onset": "along b", "lowest_plasmon_eV": 10.4, "interband_onset_eV": null, "reflectance_percent": {"450 nm": 44, "550 nm": 47, "633 nm": 41, "650 nm": 42}, "permittivity_at_633_nm": {"ε1": 2.3, "ε2": 15}, "dip_in_reflectance": {"wavelength_nm": 630, "reflectance_percent": 41}, "interband_ε2": {"0.5 eV": 32, "0.75 eV": 40, "1 eV": 24, "1.25 eV": 17, "1.5 eV": 14, "2 eV": 15, "3 eV": 9.9, "5 eV": 6.5}, "colour_CIELAB": {"L*": 73, "a*": -4, "b*": 1, "C*": 4}, "sunlight_absorbed_by_an_opaque_piece_percent": 49, "daylight_through_a_10_nm_film_percent": 29, "width_of_hyperbolic_range_eV": 0.0, "absorption_of_a_small_sphere_in_water_um2_per_um3": {"400 to 700 nm": 16, "700 to 1350 nm": 10}, "mean_interband_ε2_from_800_to_2500_nm": 26}, "ground_state": {"method": "r²SCAN", "program": "dft", "energy_above_hull_meV_per_atom": 111, "magnetic_order": "none"}, "notes_on_the_results": {"notes": ["The free electrons' plasma energy is 3.57 eV (3.0 along a, 3.9 along b and 3.8 along c). The plasmon is given for light polarised along b, where the crystal conducts best. That polarisation's ε₁ first rises through zero at 1.52 eV, but with an ε₂ of 19 that is too damped to count as a plasmon. The lowest zero that is sharp, or has little loss, is the plasmon at 10.40 eV.", "For light polarised along b, the ε₂ of the transitions between bands is already over 1 at 0.3 eV, the lowest energy that is looked at, so no onset is given. A clear window, in which it stays under 1 just above the plasmon, is looked for only where the plasmon lies under 5 eV.", "At 633 nm, by axis, ε is 2.5 + 4.0i along a, 1.6 + 21i along b and 2.7 + 20i along c. Depending on the polarisation, it reflects 20% along a, 53% along b and 51% along c, a contrast of 33 points.", "Between 0.5 and 5 eV, a small sphere of it in water absorbs with its most prominent peak at 1.44 eV, where its cross-section for each volume is 14 μm² per μm³ and ε is −1.3 + 4.9i for the polarisation that absorbs most. By 5 eV that cross-section has risen further, to 83. The sphere's plasmon needs ε₁ near −3.5 and a small ε₂.", "From 2.08 eV to 5.24 eV, ε₁ is negative for one polarisation and positive for another, and that is the widest of several such stretches. But to count as hyperbolic it has to be larger in size than ε₂ in both, and no such range is 0.05 eV wide. Within that stretch it comes nearest at 4.51 eV, where ε is 5.3 + 7.2i along a, −4.6 + 7.2i along b and −5.2 + 7.1i along c."]}, "run_times": {"this_property": ["r²SCAN single point with independent-particle optics (12 atoms, 147 k-points, 215 bands, k·p interpolation between the k-points): 8.2 min on 4 vCPUs (Intel Xeon)."]}}